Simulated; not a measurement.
{"material": "rock-salt BaO with 1 Ca for Ba in 16 formula units, stress-free", "wanted": "its energy against competing phases", "series": ["rock-salt MO with 1 Ca for M in 16 formula units, stress-free: M changes", "rock-salt BaO with 1 M for Ba in 16 formula units, stress-free: M changes", "rock-salt BaO with n times 1 Ca for Ba, with its cations in a quasi-random order, stress-free: the share changes"], "method": "Plane-wave PAW DFT in VASP 6.6.1 (a patched build, r10), at 0 K and without spin, in a neutral periodic cell, Ba₁₅CaO₁₆. It has a cutoff of 600 eV, mostly the GW potentials, a correction for Pulay stress, and 16 k-points, moved a quarter of a step off Γ. The learned potential PET-MAD searched for distortions from 34 shaken starts, and PBEsol relaxed its lowest 3 minima and went on from the lowest. Each functional relaxed the atoms and the lattice itself, and went on downhill wherever a vibration at Γ was unstable, alone or with a strain, whose stiffness was taken from the learned potential. So only distortions with this cell's period were tried. Each other phase has its own search and relaxations, in a cell and on a k-mesh of its own. HSE06's energies are for the r²SCAN+rVV10 structures, as PBEsol's on a fine k-mesh plus the hybrid's change from it on a coarse one.", "definitions": "A formula unit is that of the undoped host, BaO, with its share of any added or missing atoms. Energies have no zero-point or thermal part, and no surfaces. A cell's framework is the bonds of the cations on Ba's sites, up to 1.3 times each one's mean length. The cell counts as its phase while it keeps most of the ideal framework's bonds, gains few others, and keeps roughly its shape, so it may be tilted, distorted, or rebuilt around a dopant. Coordinations are Hoppe's effective ones. Other compounds of these elements, which weren't tried, may lie lower.", "known_errors": ["Against measurements, where the first method is judged by marks that were set beforehand.", "Whether (Be,Mg)O films grow as rock salt or as wurtzite, in r²SCAN+rVV10, PBEsol, the LDA and HSE06: it's right in 2, 2, 2 and 2 of 2 (mark 100%). That passes.", "No energy of splitting has a check against measurements.", "In four cases, finer k-meshes moved these energies by up to 1.5 meV per formula unit (6% of that difference), and HSE06's by up to 4 meV (1% of that one).", "A doped cell is one arrangement, and not an average over them. So the arrangement, and the cell's shape, can decide the sign of a change, and of a trend with the share.", "The learned potential slightly favours polar forms. Of the first 135 cells that were searched again from another seed, two ended lower, by 1 and 4 meV per formula unit. "], "a_formula_unit_could_split_into": {"rock-salt BaO": 0.937, "rock-salt CaO": 0.063}, "its energy over the compounds into which it could split, in meV per formula unit": {"r²SCAN+rVV10": 48.2, "PBEsol": 42.0, "LDA": 45.7, "HSE06": 44.8, "methods_agree_on_the_sign": "yes"}, "each_phase_in_r²SCAN+rVV10": {"rock-salt": {"space_group": "R3m", "a_b_c_A": [5.482, 5.482, 5.482], "volume_per_formula_unit_A3": 41.19, "mean_bond_A_and_coordination": {"Ba": [2.747, 5.9], "Ca": [2.531, 5.4]}, "framework's_bonds": {"ideal": 96, "lost": 0, "new": 0}, "largest_shift_from_an_ideal_site_A": 0.24, "HSE06_gap_eV": 3.36}, "rock-salt BaO": {"space_group": "Fm-3m", "a_b_c_A": [5.521, 5.521, 5.521], "volume_per_formula_unit_A3": 42.08, "mean_bond_A_and_coordination": {"Ba": [2.761, 6.0]}, "framework's_bonds": {"ideal": 48, "lost": 0, "new": 0}, "largest_shift_from_an_ideal_site_A": 0.0, "HSE06_gap_eV": 3.31}, "rock-salt CaO": {"space_group": "Fm-3m", "a_b_c_A": [4.777, 4.777, 4.777], "volume_per_formula_unit_A3": 27.25, "mean_bond_A_and_coordination": {"Ca": [2.388, 6.0]}, "framework's_bonds": {"ideal": 48, "lost": 0, "new": 0}, "largest_shift_from_an_ideal_site_A": 0.0, "HSE06_gap_eV": 5.34}}, "run_times": ["a search with the learned potential PET-MAD, 3 runs (16 to 32 atoms): 34 to 86 s each on 16 vCPUs (AMD EPYC, Intel Xeon).", "PBEsol relaxation in VASP, 5 runs (32 atoms): 443 to 1,387 s each on 32 vCPUs (AMD EPYC, Intel Xeon).", "PBEsol forces on displaced atoms in VASP, 3 runs (32 atoms): 1,519 to 2,851 s each on 32 vCPUs (AMD EPYC, Intel Xeon).", "r²SCAN+rVV10 relaxation in VASP, 2 runs (32 atoms): 1,555 to 1,717 s each on 32 vCPUs (AMD EPYC, Intel Xeon).", "PBEsol permittivity and Born charges by perturbation theory in VASP, 2 runs (32 atoms): 2,855 to 4,924 s each on 32 vCPUs (AMD EPYC).", "r²SCAN+rVV10 forces on displaced atoms in VASP, 7 runs (32 atoms): 1,117 to 3,265 s each on 32 vCPUs (AMD EPYC, Intel Xeon).", "r²SCAN+rVV10 relaxation under constant forces in VASP, 6 runs (32 atoms): 2,325 to 3,758 s each on 32 vCPUs (AMD EPYC, Intel Xeon).", "r²SCAN+rVV10 levels on a fine mesh in VASP (32 atoms): 1,688 s on 32 vCPUs (Intel Xeon).", "PBEsol relaxation under constant forces in VASP, 4 runs (32 atoms): 699 to 1,362 s each on 32 vCPUs (AMD EPYC, Intel Xeon).", "PBEsol levels on a fine mesh in VASP, 2 runs (32 atoms): 538 to 808 s each on 32 vCPUs (AMD EPYC, Intel Xeon).", "LDA relaxation in VASP (32 atoms): 474 s on 32 vCPUs (AMD EPYC).", "LDA forces on displaced atoms in VASP, 3 runs (32 atoms): 474 to 1,264 s each on 32 vCPUs (AMD EPYC, Intel Xeon).", "LDA permittivity and Born charges by perturbation theory in VASP (32 atoms): 3,185 s on 32 vCPUs (AMD EPYC).", "LDA relaxation under constant forces in VASP, 4 runs (32 atoms): 466 to 1,318 s each on 32 vCPUs (AMD EPYC, Intel Xeon).", "LDA levels on a fine mesh in VASP (32 atoms): 529 s on 32 vCPUs (AMD EPYC).", "HSE06 single point in VASP, 3 runs (16 to 32 atoms): 238 to 1,840 s each on 32 vCPUs (AMD EPYC, Intel Xeon).", "dielectric-dependent hybrid single point in VASP (32 atoms): 1,828 s on 32 vCPUs (AMD EPYC).", "PBEsol relaxation in VASP, 4 runs (16 atoms): 96 to 214 s each on 16 vCPUs (AMD EPYC).", "PBEsol forces on displaced atoms in VASP, 2 runs (16 atoms): 248 to 486 s each on 16 vCPUs (AMD EPYC).", "r²SCAN+rVV10 relaxation in VASP, 2 runs (16 atoms): 951 to 1,218 s each on 16 vCPUs (AMD EPYC).", "PBEsol permittivity and Born charges by perturbation theory in VASP, 2 runs (16 atoms): 528 to 1,070 s each on 16 vCPUs (AMD EPYC).", "r²SCAN+rVV10 forces on displaced atoms in VASP, 3 runs (16 atoms): 663 to 1,448 s each on 16 vCPUs (AMD EPYC).", "LDA relaxation in VASP, 2 runs (16 atoms): 184 to 287 s each on 16 vCPUs (AMD EPYC).", "LDA forces on displaced atoms in VASP, 2 runs (16 atoms): 131 to 439 s each on 16 vCPUs (AMD EPYC).", "PBEsol levels on a fine mesh in VASP, 2 runs (16 atoms): 185 to 188 s each on 16 vCPUs (AMD EPYC)."]}